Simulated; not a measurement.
{"material": "amorphous SiO₂/largely crystalline HfO₂ with an oxide layer of 50% Ga and 50% Sr", "family": "dipole layers between amorphous silica and largely crystalline hafnia", "design": {"dopant": "Sr", "codopant": "Ga", "share": 50}, "added_cations_1e14_per_cm2": {"Ga": 3.63, "Sr": 3.63}, "method": "Learned potentials made this structure. NEP89 quenched the two films, and PET-MAD relaxed them, and then, with every mass set to 25 u, melted the middle of the stack at 5000 K, held it at 3200 K for 4.5 ps, cooled it to 1400 K in 9 ps and then to 100 K, and relaxed it. r²SCAN at 500 eV (PAW, Γ point, dipole correction) then relaxed it for up to 12 steps, towards 0.12 eV/Å. Atoms tagged 0 stayed where the potentials put them, and those tagged 2 moved as one body. The undoped stacks' and crystalline oxides' values were calculated beforehand in the DFT code, with the same PAW files. A threshold shift is the vacuum step of a blank, which is the same stack with a layer of HfO₂, less this stack's.", "check_against_measurements": "This method missed its check: for six elements, differences between mean shifts were 0.32 V off, where 0.25 was allowed and predicting no change gives 0.44. That supports a large change's direction, and not its size. The other quantities are unchecked. No measured shift was compared for Ga. Measured with Sr alone, in other stacks: the most negative of five caps of unknown dose (Kirsch et al., Applied Physics Letters, 2008), whose shifts were 0.25 to 0.6 V in size (Sivasubramani et al., VLSI Symposium 2007).", "limits": "There is no silicon channel, gate metal or fixed charge, and the layer was put at the interface by hand. The potentials have no explicit long-range electrostatics. PET-MAD's energies favour large dipoles more than r²SCAN's do, so it probably exaggerates differences between layers. The slab's free faces can set its gap. The melt's height is fixed by an assumed volume for each oxide, which the added thickness mostly repeats.", "note": "This is one small glass. Its step scatters from glass to glass by 0.6 to 1.2 V, depending on the layer, so only the mean of many is a prediction. A state's shares are as the DFT code divides it among the atoms, and another division would give other shares.", "zero_of_the_shifts": "The blank only adds HfO₂ to HfO₂, which should shift nothing, yet its vacuum step lies 0.26 ± 0.05 V from that of the stack with no layer, for an unknown cause. So the zero of these shifts is unsure by about that much, and those from the blank were mostly more negative than the measured ones.", "threshold_shift_of_all_cells_V": {"mean": -0.615, "standard_error": 0.08, "cells": 128, "mean_from_the_stack_with_no_layer": -0.35}, "r2SCAN": {"vacuum_step_hafnia_less_silica_eV": -0.344, "slab_gap_eV": 3.663, "highest_filled_state_shares": {"O": 0.94, "Si": 0.0, "Hf": 0.02, "Ga": 0.02, "Sr": 0.02}, "lowest_empty_state_shares": {"O": 0.62, "Si": 0.22, "Hf": 0.04, "Ga": 0.08, "Sr": 0.05}, "threshold_shift_V": -0.663, "largest_force_left_eV_per_angstrom": 0.105, "dopants": {"Ga": {"effective_coordination_number": 4.11, "oxygen_bond_angstrom": 1.885, "share_of_its_oxygens_on_Si": 0.24, "share_of_its_oxygens_on_Hf": 0.71}, "Sr": {"effective_coordination_number": 5.12, "oxygen_bond_angstrom": 2.522, "share_of_its_oxygens_on_Si": 0.33, "share_of_its_oxygens_on_Hf": 0.76}}, "Si_O_Si_bridges": 43, "oxygens_on_one_Si": 10, "O_O_bonds": 0}, "structure_from_the_learned_potentials": {"cell_angstrom": [10.5, 10.5, 29.0], "elements": "O Si O Si O O O O O O Si O Si O O O O Si O Si O O O Si O O Si O O O O Si Si Si O O Si O Si O O O O O O O Si Si Si O Si O Si Si O Si O O O O Si O Si Si O O O O O O Si O O Hf O O Hf Hf Hf Hf O Hf O O Hf O Hf Hf Hf Hf O Hf O O O Hf O O Hf Hf O O O O O O O O O O O Hf Hf O O O O O Hf O Hf Hf O Hf Hf O O O Hf O O O O O O O Hf O O O O O O O Ga O Ga Ga Sr O Sr Sr O O O O O Sr O O O Ga", "tags": "011100111010010010100100011001100000111000110001110100000111101111111011211212222112122221111221122112222122121211212221211211122221121111121211111111111111111111", "positions_angstrom": [[3.092, 1.121, 7.697], [1.027, 9.014, 10.686], [5.283, 6.141, 9.963], [6.167, 9.706, 11.017], [2.183, 6.984, 5.905], [3.866, 6.94, 7.946], [1.353, 3.432, 11.885], [10.379, 7.938, 10.217], [3.921, 2.337, 11.875], [9.058, 6.115, 8.615], [4.297, 1.667, 10.418], [5.565, 9.463, 7.538], [1.804, 0.98, 8.662], [0.163, 5.252, 10.306], [3.583, 2.873, 5.883], [0.832, 9.074, 6.544], [9.509, 1.303, 12.64], [8.568, 6.41, 7.104], [2.708, 1.773, 9.851], [7.041, 9.083, 8.1], [3.903, 4.361, 8.18], [2.338, 8.152, 11.155], [1.005, 6.893, 8.217], [4.42, 4.039, 6.665], [9.868, 6.897, 6.215], [6.674, 5.891, 12.346], [2.505, 2.584, 12.692], [9.535, 0.22, 5.536], [8.294, 2.97, 8.165], [9.547, 4.616, 12.605], [5.644, 2.349, 9.661], [8.001, 0.454, 6.069], [0.483, 0.132, 6.271], [3.167, 1.306, 6.091], [6.786, 10.088, 5.331], [8.024, 4.979, 6.482], [2.639, 6.608, 11.548], [5.83, 8.263, 11.739], [8.011, 1.444, 12.012], [7.524, 7.674, 7.346], [7.779, 2.079, 5.89], [0.487, 0.898, 7.717], [6.986, 9.179, 9.706], [8.259, 6.419, 17.827], [7.997, 10.326, 7.598], [5.934, 3.531, 6.872], [3.774, 6.914, 6.302], [7.302, 2.815, 9.555], [0.468, 4.791, 11.831], [1.464, 10.108, 9.574], [7.532, 3.424, 6.814], [4.081, 6.485, 12.284], [3.947, 5.738, 9.053], [5.308, 9.598, 5.941], [4.627, 8.132, 5.59], [0.841, 7.464, 6.693], [4.285, 0.281, 5.524], [7.404, 4.249, 10.246], [4.844, 0.11, 10.666], [0.405, 9.678, 12.027], [0.282, 0.388, 13.085], [4.343, 5.45, 5.838], [10.412, 6.542, 9.371], [5.509, 6.652, 11.493], [7.104, 0.064, 12.074], [9.161, 8.065, 16.076], [1.438, 5.98, 12.434], [2.774, 5.745, 10.159], [2.862, 3.325, 14.059], [1.712, 0.873, 5.459], [9.258, 6.482, 16.509], [7.443, 2.765, 12.801], [3.785, 3.115, 21.663], [1.571, 8.484, 18.104], [2.77, 10.151, 17.957], [8.985, 8.361, 23.617], [1.536, 4.816, 18.138], [10.282, 3.11, 23.245], [2.371, 8.362, 22.144], [5.034, 3.11, 23.247], [6.506, 10.11, 21.855], [3.476, 2.938, 15.921], [7.994, 8.352, 20.035], [9.034, 6.609, 21.66], [6.752, 1.486, 18.305], [8.985, 1.363, 23.617], [10.282, 6.61, 23.245], [10.283, 10.109, 23.246], [7.619, 1.36, 22.142], [9.386, 3.185, 19.501], [7.21, 9.588, 15.189], [1.433, 1.397, 18.172], [7.921, 3.28, 18.126], [9.034, 10.109, 21.66], [3.736, 8.363, 23.621], [4.107, 3.029, 19.584], [8.569, 5.607, 15.349], [3.736, 4.867, 23.621], [2.37, 4.863, 22.146], [4.247, 6.451, 19.565], [2.795, 3.068, 18.019], [0.926, 4.86, 23.668], [3.736, 1.364, 23.62], [8.986, 4.862, 23.618], [1.257, 6.612, 21.856], [0.263, 3.137, 17.85], [9.036, 3.111, 21.659], [6.179, 8.36, 23.665], [7.89, 1.432, 16.034], [6.507, 3.11, 21.856], [0.184, 10.198, 17.584], [5.033, 10.11, 23.246], [9.302, 10.043, 19.525], [7.907, 4.916, 20.033], [6.178, 1.36, 23.668], [4.774, 1.547, 15.144], [1.256, 3.111, 21.858], [1.257, 10.112, 21.857], [7.62, 4.86, 22.142], [5.233, 1.269, 19.725], [2.369, 1.362, 22.146], [9.165, 6.617, 19.611], [10.399, 8.222, 19.242], [7.619, 8.361, 22.142], [4.024, 10.067, 19.579], [5.228, 4.657, 20.041], [2.623, 1.369, 19.957], [3.785, 10.112, 21.662], [5.033, 6.61, 23.246], [6.506, 6.61, 21.855], [3.785, 6.613, 21.661], [8.104, 10.221, 17.964], [5.553, 0.119, 17.353], [0.928, 8.361, 23.669], [5.413, 3.097, 17.876], [10.411, 1.325, 19.608], [9.074, 10.07, 16.081], [5.554, 6.081, 18.049], [10.473, 4.994, 19.578], [0.928, 1.36, 23.669], [7.921, 1.351, 19.994], [6.178, 4.859, 23.667], [5.036, 8.364, 19.493], [2.739, 6.698, 18.178], [3.32, 6.736, 16.213], [2.866, 4.934, 16.308], [7.79, 4.435, 11.979], [6.241, 0.6, 15.623], [9.064, 3.299, 15.016], [1.74, 1.145, 13.048], [3.083, 10.061, 15.366], [6.493, 8.268, 17.615], [8.125, 1.71, 10.415], [2.022, 8.101, 16.166], [4.788, 7.605, 15.631], [10.434, 10.466, 14.603], [0.224, 6.066, 17.081], [6.838, 7.336, 14.397], [2.059, 1.609, 16.157], [2.673, 4.808, 19.923], [2.501, 8.584, 20.006], [6.559, 4.63, 18.609]]}, "structure_after_r2SCAN": {"cell_angstrom": [10.5, 10.5, 29.0], "elements": "O Si O Si O O O O O O Si O Si O O O O Si O Si O O O Si O O Si O O O O Si Si Si O O Si O Si O O O O O O O Si Si Si O Si O Si Si O Si O O O O Si O Si Si O O O O O O Si O O Hf O O Hf Hf Hf Hf O Hf O O Hf O Hf Hf Hf Hf O Hf O O O Hf O O Hf Hf O O O O O O O O O O O Hf Hf O O O O O Hf O Hf Hf O Hf Hf O O O Hf O O O O O O O Hf O O O O O O O Ga O Ga Ga Sr O Sr Sr O O O O O Sr O O O Ga", "tags": "011100111010010010100100011001100000111000110001110100000111101111111011211212222112122221111221122112222122121211212221211211122221121111121211111111111111111111", "positions_angstrom": [[3.092, 1.121, 7.697], [1.078, 9.002, 10.668], [5.275, 6.126, 9.97], [6.175, 9.682, 11.006], [2.183, 6.984, 5.905], [3.866, 6.94, 7.946], [1.372, 3.491, 11.746], [10.387, 7.962, 10.215], [4.006, 2.46, 11.744], [9.058, 6.115, 8.615], [4.334, 1.684, 10.342], [5.565, 9.463, 7.538], [1.804, 0.98, 8.662], [0.147, 5.281, 10.291], [3.583, 2.873, 5.883], [0.832, 9.074, 6.544], [9.577, 1.271, 12.402], [8.568, 6.41, 7.104], [2.712, 1.764, 9.84], [7.041, 9.083, 8.1], [3.903, 4.361, 8.18], [2.383, 8.124, 11.102], [1.005, 6.893, 8.217], [4.42, 4.039, 6.665], [9.868, 6.897, 6.215], [6.694, 5.873, 12.341], [2.571, 2.704, 12.515], [9.535, 0.22, 5.536], [8.294, 2.97, 8.165], [9.546, 4.607, 12.592], [5.637, 2.339, 9.529], [8.001, 0.454, 6.069], [0.483, 0.132, 6.271], [3.167, 1.306, 6.091], [6.786, 10.088, 5.331], [8.024, 4.979, 6.482], [2.641, 6.581, 11.534], [5.81, 8.245, 11.722], [8.025, 1.385, 11.936], [7.524, 7.674, 7.346], [7.779, 2.079, 5.89], [0.487, 0.898, 7.717], [6.99, 9.149, 9.698], [8.638, 6.739, 17.715], [7.997, 10.326, 7.598], [5.934, 3.531, 6.872], [3.774, 6.914, 6.302], [7.293, 2.789, 9.535], [0.442, 4.817, 11.811], [1.492, 10.089, 9.542], [7.532, 3.424, 6.814], [4.069, 6.447, 12.286], [3.947, 5.738, 9.053], [5.308, 9.598, 5.941], [4.627, 8.132, 5.59], [0.841, 7.464, 6.693], [4.285, 0.281, 5.524], [7.41, 4.192, 10.273], [4.879, 0.133, 10.663], [0.535, 9.674, 12.034], [0.384, 0.5, 12.938], [4.343, 5.45, 5.838], [10.404, 6.563, 9.369], [5.506, 6.617, 11.516], [7.157, -0.027, 12.064], [9.518, 8.383, 15.951], [1.412, 6.006, 12.416], [2.765, 5.718, 10.145], [2.954, 3.485, 13.85], [1.712, 0.873, 5.459], [9.616, 6.811, 16.386], [7.404, 2.661, 12.709], [4.229, 3.412, 21.506], [2.004, 8.784, 17.95], [3.146, 10.471, 17.764], [9.43, 8.658, 23.461], [1.95, 5.11, 17.997], [10.726, 3.407, 23.089], [2.815, 8.66, 21.988], [5.478, 3.408, 23.09], [6.95, 10.408, 21.698], [3.644, 3.199, 15.687], [8.448, 8.64, 19.89], [9.479, 6.906, 21.503], [7.174, 1.787, 18.2], [9.429, 1.66, 23.46], [10.726, 6.907, 23.088], [10.728, 10.406, 23.09], [8.063, 1.657, 21.985], [9.815, 3.475, 19.381], [7.468, 9.85, 15.143], [1.83, 1.666, 18.053], [8.426, 3.597, 17.928], [9.478, 10.406, 21.503], [4.18, 8.66, 23.464], [4.537, 3.349, 19.439], [8.914, 5.93, 15.246], [4.18, 5.164, 23.465], [2.814, 5.16, 21.989], [4.644, 6.772, 19.419], [3.214, 3.333, 17.826], [1.371, 5.158, 23.511], [4.18, 1.661, 23.463], [9.43, 5.159, 23.461], [1.701, 6.909, 21.7], [0.654, 3.438, 17.692], [9.48, 3.408, 21.502], [6.623, 8.657, 23.509], [8.075, 1.695, 16.026], [6.952, 3.407, 21.7], [0.541, 10.481, 17.45], [5.478, 10.407, 23.09], [9.736, 10.304, 19.388], [8.335, 5.196, 19.872], [6.622, 1.657, 23.511], [4.939, 1.731, 15.109], [1.701, 3.408, 21.701], [1.701, 10.41, 21.701], [8.065, 5.157, 21.985], [5.665, 1.6, 19.647], [2.813, 1.659, 21.989], [9.611, 6.914, 19.466], [10.845, 8.501, 19.096], [8.063, 8.658, 21.986], [4.487, 10.404, 19.362], [5.633, 4.993, 19.947], [3.063, 1.663, 19.792], [4.229, 10.409, 21.505], [5.477, 6.907, 23.089], [6.95, 6.907, 21.698], [4.23, 6.91, 21.505], [8.467, 10.476, 17.887], [5.881, 0.38, 17.39], [1.372, 8.658, 23.513], [5.92, 3.428, 17.841], [10.842, 1.619, 19.47], [9.329, 10.355, 16.005], [5.924, 6.357, 17.912], [10.907, 5.283, 19.441], [1.372, 1.657, 23.513], [8.37, 1.7, 19.84], [6.622, 5.156, 23.511], [5.454, 8.668, 19.34], [3.14, 6.968, 17.995], [3.706, 6.996, 16.029], [3.165, 5.205, 16.087], [7.783, 4.359, 12.026], [6.43, 0.816, 15.601], [9.526, 3.653, 15.658], [1.856, 1.241, 12.852], [3.043, 10.398, 14.997], [6.847, 8.511, 17.433], [8.05, 1.598, 10.326], [2.417, 8.367, 16.002], [5.217, 7.74, 15.42], [10.662, 10.716, 14.502], [0.572, 6.34, 16.946], [7.235, 7.592, 14.169], [2.2, 1.926, 15.983], [3.091, 5.091, 19.747], [2.954, 8.863, 19.812], [6.972, 4.949, 18.509]]}, "run_times": ["melt and quench of 2 cells with the learned potential PET-MAD, 64 runs (162 atoms): 2,303 to 5,479 s each on 4 vCPUs (AMD EPYC, Intel Xeon).", "r²SCAN relaxation, 128 runs (162 atoms): 106 to 926 s each on 16 vCPUs (AMD EPYC, Intel Xeon).", "HSE06 single point, 4 runs (162 atoms): 407 to 569 s each on 16 vCPUs (AMD EPYC)."]}